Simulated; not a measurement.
{"formula": "Th2PtP2", "space_group": "P6_3/mmc", "property": "electric field gradients and quadrupole couplings", "method": {"name": "r²SCAN", "program": "dft", "known_error": "In our tests on 74 crystals, 83 quadrupole couplings of various elements lay typically 10% from the measured ones, and within 25% four times in five, though small ones can be far off."}, "notes": ["The gradients are for atoms at rest. Vzz is the tensor's principal value of largest size. A coupling is the size of eQVzz/h, for the isotope's tabulated quadrupole moment Q (Stone, IAEA, INDC(NDS)-0833, 2021). A site's number counts its element's sites in the structure's order.", "Spin–orbit coupling is left out, which can move the gradients at and beside Th and Pt. In our tests it moved some heavy elements' by next to nothing, and Bi's in Bi₂Se₃ by over half.", "We haven't compared a gradient at Th with measurement, so the known error doesn't cover it."], "caution": "Some of these results are doubtful; see the notes after them.", "values": {"sites": {"Th": {"Vzz_1e21_V_per_m2": -1.47, "asymmetry": 0.0, "Vzz_axis": "along c", "isotope": "229Th", "quadrupole_coupling_size_MHz": 110, "highest_NQR_line_MHz": 33.1}, "Pt": {"Vzz_1e21_V_per_m2": null}, "P1": {"Vzz_1e21_V_per_m2": -0.02}, "P2": {"Vzz_1e21_V_per_m2": -4.49, "asymmetry": 0.0}}}, "structure": {"cell": {"a": 4.169, "c": 14.766}, "sites": [["Th", "4f", "1/3", "2/3", 0.6115], ["Pt", "2b", 0, 0, 0.25], ["P", "2a", 0, 0, 0], ["P", "2c", "1/3", "2/3", 0.25]], "relaxed_in": "r²SCAN", "starting_structure": "a calculated one from the Alexandria database"}, "ground_state": {"method": "r²SCAN", "program": "dft", "energy_above_hull_meV_per_atom": 0, "magnetic_order": "none"}, "notes_on_the_results": {"notes": ["In 10²¹ V/m², Vzz comes out as +29.3 (asymmetry 0.00) at Pt. That isn't given as a value, since it's what is left of large parts that cancel, on which our codes have disagreed.", "At P1 and P2, a coarser mesh of k-points may change the gradient by up to a quarter, or by 0.04 × 10²¹ V/m² where it is small.", "At P1 the asymmetry comes out as 0.00. Only Vzz is given as a value, and it shows only that the gradient is near zero, since in a metal so small a one may be mostly the k-mesh's noise."]}, "run_times": {"this_property": ["r²SCAN single point with electric field gradients (10 atoms, 2,400 k-points): 13 s on 16 vCPUs (Intel Xeon).", "r²SCAN single point with electric field gradients (10 atoms, 1,125 k-points): 32 s on 4 vCPUs (Intel Xeon).", "Together these used 5.6 vCPU-minutes."]}}